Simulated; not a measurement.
{"formula": "CsFeUN3", "space_group": "P2_1/m", "property": "magnetic ordering temperature, exchange couplings and magnons", "method": {"name": "r²SCAN linear response, with a classical Monte Carlo", "program": "The DFT code and UppASD 6.0.2", "known_error": "On insulators it came within a fifth of the measured ordering temperature for 10 of 16 in our first test, but within a quarter for only 3 of 11 in a second, where it gave 0.5 to 5 times the measured one."}, "notes": ["These values belong to the calculated collinear order, which may well not be the real one, and another order would have others.", "The spins are turned slightly, with all the electrons free to relax, and the energy is mapped on E = −Σ J e·e over pairs of unit vectors, so a positive J favours parallel spins.", "The response is on a k-mesh of 64 points, with 252 empty bands and a smearing of 0.05 eV.", "The Curie–Weiss temperature is much rougher than an ordering temperature, and can have the wrong sign where couplings compete.", "For Cr, Mn, Fe and Ni, r²SCAN's couplings are about 1.1 to 1.7 times too strong (judging by Alaei et al., arXiv:2504.15764). Classical spins order too low, which partly hides that in the temperature.", "The remaining notes are on the crystal's structure and ground state.", "A partly filled 5f shell has several states in r²SCAN, and a calculation can end in one that is up to 0.1 eV per atom above the lowest, with another gap and another ranking of the magnetic orders. In our tests against measurement, r²SCAN bound U₂N₃ too strongly, by 0.12 to 0.15 eV per atom, though it had UN's formation energy right.", "The ground state's moments on uranium are the spins alone, without the orbital moments that spin–orbit coupling brings. The real moments on uranium, and their order, may be quite different, or they may vanish.", "r²SCAN puts the filled 5f levels of uranium too high and the empty ones too low, so the real gap may be much wider than r²SCAN's.", "The ground state's two gaps alone don't show whether spin–orbit coupling has inverted the bands.", "With spin–orbit coupling a gap in r²SCAN is usually too narrow, unless the bands are inverted, so it needn't be nearer the real one than the gap without.", "r²SCAN can choose the wrong magnetic order, or give one to a crystal that really has none."], "caution": "Some of these results are doubtful; see the notes after them.", "values": {"neel_temperature_K": null}, "structure": {"cell": {"a": 8.315, "b": 3.536, "c": 8.503, "beta": 111.03}, "sites": [["Cs", "2e", 0.2193, 0.25, 0.244], ["Fe", "2e", 0.0746, 0.25, 0.6013], ["U", "2e", 0.667, 0.25, 0.1515], ["N", "2e", 0.1685, 0.25, 0.8433], ["N", "2e", 0.5072, 0.25, 0.8751], ["N", "2e", 0.8415, 0.25, 0.4331]], "relaxed_in": "r²SCAN", "starting_structure": "a calculated one from the Alexandria database"}, "ground_state": {"method": "r²SCAN", "program": "dft", "energy_above_hull_meV_per_atom": 22, "magnetic_order": "antiferromagnetic"}, "notes_on_the_results": {"notes": ["Because of the f moments of U, none of the figures below is given as a value.", "In this calculation it is an insulator, with a gap of 0.36 eV. That is judged on a k-mesh, between whose points so narrow a gap may close. Its spins are Fe 3.55 and U 0.99 μB, with what they induce around them. Spin–orbit coupling is left out, and the functional describes the f moments of U badly, so what follows may be far from the truth.", "The chief couplings in meV, each with the first atom's number of such neighbours and how their spins lie: Fe–Fe −105.6 (1 at 2.47 Å, opposed), +20.6 (1 at 2.47 Å, parallel), −73.2 (2 at 3.54 Å, opposed), −14.5 (1 at 5.58 Å, opposed), +5.5 (1 at 5.58 Å, parallel), −7.0 (1 at 7.07 Å, parallel), −5.1 (1 at 7.07 Å, parallel), −0.6 (1.5 at 8.05 Å, 33% opposed), −0.1 (2.5 at 8.05 Å, 60% opposed); Fe–U +10.3 (0.5 at 2.99 Å, parallel), −2.2 (0.5 at 2.99 Å, opposed), +11.5 (0.5 at 4.10 Å, opposed); U–U −3.1 (1 at 3.51 Å, opposed).", "All of one atom's couplings add up to: Fe +285, U +6.30 meV. In such a sum each counts as positive where it favours this order. The model fades them out between 7 and 14 Å, and each sum is of the faded ones, though the chief couplings are given whole. Pairs that the crystal's symmetry relates have different couplings in this order, which no Heisenberg model on a rigid lattice would give. One cause may be that the order strains the cell, so that the pairs' lengths differ from those listed by up to 0.02 Å. The couplings are therefore averaged for all but the magnons, and then add up to: Fe +129, U −4.78 meV. In the model, parallel spins lie 121 meV per spin above this order, with the structure held.", "Cooled in UppASD, the model ends in a spiral or canted state, 8.3 meV per spin below this order. That gain is 16.5% of the cooled state's energy. In that state the Fe–Fe pairs at 2.47 Å that are parallel in this order have a mean cosine of −0.23, and the Fe–Fe pairs at 2.47 Å that are opposed in this order have a mean cosine of −0.05.", "In a classical Monte Carlo (UppASD) the cooled state orders at 54 K, against 539 K in mean field. That state isn't the collinear order that was calculated. Couplings from small turns may not hold so far from the calculated order, so they suggest only that turning some spins would lower it. In one direction its order has next to no stiffness, since its layers or chains are hardly coupled or since couplings cancel, and a lone layer or chain of such spins never quite orders. So the Monte Carlo's figure is only an estimate: the temperature at which the order spreads across the finite sample that was simulated, or across one of its layers. Whether and where the real crystal orders would depend on its anisotropy and on quantum fluctuations, which are left out. The Curie–Weiss temperature is −926 K for these classical spins.", "With the same couplings, quantum spins that all had one S would have mean-field and Curie–Weiss temperatures (S + 1)/S times as large as these classical ones. But the model's moments differ in size, and if the real spins do too, no such factor holds.", "The remaining notes are on the crystal's structure and ground state.", "In its magnetic order, a distortion shifts atoms by up to 0.08 Å, which is averaged out in the structure that is given."]}, "run_times": {"this_property": ["r²SCAN single point (24 atoms, 36 k-points, spin-polarised, light settings): 42 s on 16 vCPUs (Intel Xeon).", "r²SCAN single point with exchange couplings (24 atoms, 64 k-points, spin-polarised): 43 min on 32 vCPUs (Intel Xeon).", "UppASD, classical Heisenberg Monte Carlo temperature scan with the model's ground state and spin waves (6 spins and 405 couplings per cell, supercells of some thousands of spins): 2.6 min on 16 vCPUs (AMD EPYC).", "Together these used 24 vCPU-hours."]}}